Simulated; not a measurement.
{"formula": "ZrPd12Bi3", "space_group": "P4/mmm", "property": "electric field gradients and quadrupole couplings", "method": {"name": "r²SCAN", "program": "dft", "known_error": "In our tests on 74 crystals, 83 quadrupole couplings of various elements lay typically 10% from the measured ones, and within 25% four times in five, though small ones can be far off."}, "notes": ["Spin–orbit coupling is left out, which can move the gradients at and beside Bi. In our tests it moved some heavy elements' by next to nothing, and Bi's in Bi₂Se₃ by over half."], "caution": "Some of these results are doubtful; see the notes after them.", "values": {"sites": null}, "structure": {"cell": {"a": 4.068, "c": 16.387}, "sites": [["Zr", "1a", 0, 0, 0], ["Pd", "1c", 0.5, 0.5, 0], ["Pd", "1d", 0.5, 0.5, 0.5], ["Pd", "2h", 0.5, 0.5, 0.2454], ["Pd", "4i", 0, 0.5, 0.1175], ["Pd", "4i", 0, 0.5, 0.3728], ["Bi", "1b", 0, 0, 0.5], ["Bi", "2g", 0, 0, 0.2486]], "relaxed_in": "r²SCAN", "starting_structure": "a calculated one from the Alexandria database"}, "ground_state": {"method": "r²SCAN", "program": "dft", "energy_above_hull_meV_per_atom": 25, "magnetic_order": "none"}, "notes_on_the_results": {"notes": ["The gradients are for atoms at rest. Vzz is the tensor's principal value of largest size, in 10²¹ V/m², and η its asymmetry. C_Q is the size of eQVzz/h, for ²⁰⁹Bi, which has spin 9/2 and Q = −422 mb (arXiv:2503.19488). A site's number counts its element's sites in the structure's order. None is given as a value, since a gradient at Bi didn't settle.", "The gradient at Bi1 didn't settle, since its Vzz of about +0.05 changes by 0.26 on a coarser mesh of k-points.", "At Bi2, Vzz = +5.54 along c and η = 0, so ²⁰⁹Bi has C_Q = 56.6 MHz and its highest NQR line at 9.43 MHz.", "By Löwdin's projections, Bi2's p orbital along the axis of Vzz holds 1.03 electrons, and the two across it 1.04 each on average. These counts move charge from anions to cations, so they compare only between sites with like neighbours, and to about 0.03 electron. In our tests an imbalance of under 0.2 electron followed the gradient poorly.", "Vzz at other sites: Zr +1.07, Pd1 −9.53, Pd2 −8.46, Pd3 −8.45, Pd4 −10.1, Pd5 −8.03.", "At another element's site that isn't called unsure, a coarser mesh of k-points may change the gradient by up to a quarter, or by 0.04 × 10²¹ V/m² where it is small."]}, "run_times": {"this_property": ["r²SCAN single point with electric field gradients (16 atoms, 676 k-points, 800 eV cutoff): 36 s on 16 vCPUs (AMD EPYC).", "r²SCAN single point with electric field gradients (16 atoms, 324 k-points, 800 eV cutoff): 3.1 min on 4 vCPUs (Intel Xeon).", "r²SCAN single point (16 atoms, 768 k-points): 49 s on 16 vCPUs (Intel Xeon).", "Together these used 35 vCPU-minutes."]}}